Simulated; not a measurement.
{"formula": "Ba2CaMg3Sn4", "space_group": "P-4m2", "property": "Bader charges", "method": {"name": "r²SCAN, with Bader's analysis of the density", "program": "our DFT code", "known_error": "In our tests on over 100 crystals, our DFT code's and VASP's mean charges of an element differed by 0.01 e in the median, and by about 0.3 e at most, in perchlorates, where our DFT code's match a calculation with all the electrons."}, "notes": ["Sites are numbered by element in the order of the structure's list, and are given only where an element's atoms differ by 0.05 e or more.", "A Bader charge is not an oxidation state: in a salt it's usually smaller, and in an alloy it also counts how the atoms share the space.", "Our own script averages the atoms' charges, and gives any maximum of the density on a bond between two like atoms of a non-metal or metalloid to those atoms.", "Electrons between the atoms, as in an electride, count as an atom's unless the density has a maximum there.", "The values leave out spin–orbit coupling."], "structure": {"cell": {"a": 4.985, "c": 12.477}, "sites": [["Ba", "2g", 0, 0.5, 0.2614], ["Ca", "1a", 0, 0, 0], ["Mg", "1b", 0.5, 0.5, 0], ["Mg", "2g", 0, 0.5, 0.6312], ["Sn", "1c", 0.5, 0.5, 0.5], ["Sn", "1d", 0, 0, 0.5], ["Sn", "2g", 0, 0.5, 0.8554]], "relaxed_in": "r²SCAN", "starting_structure": "a calculated one from the Alexandria database"}, "values": {"mean_charges_e": {"Ba": 1.25, "Ca": 1.31, "Mg": 1.39, "Sn": -1.99}, "charges_of_unlike_sites_e": {"Mg1": 1.34, "Mg2": 1.41, "Sn1": -1.48, "Sn2": -1.45, "Sn3": -2.52}, "mean_basin_volumes_Å3": {"Ba": 31.0, "Ca": 15.7, "Mg": 9.3, "Sn": 51.1}}, "ground_state": {"method": "r²SCAN", "program": "our DFT code", "energy_above_hull_meV_per_atom": 56, "magnetic_order": "none"}, "run_times": {"this_property": ["Our DFT code, r²SCAN single point with Bader charges (10 atoms, 294 k-points): 44 s on 4 vCPUs (AMD EPYC)."]}}